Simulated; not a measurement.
{"formula": "Co3S4", "space_group": "C2/m", "property": "magnetic ground state among collinear orders", "method": {"name": "r²SCAN", "program": "dft", "known_error": "On insulators without a U in our tests, it told rightly whether a magnet has a net moment or is an antiferromagnet in 124 of 135, missed measured ordered moments by 0.4 μB on average, and gave an order to 9 of 22 that really have none. Its competing phases and elements may have used any of our builds. Put on one zero, their energies agreed within 0.13 meV per atom in nine of ten, but about one magnetic run in fifty ended in another state."}, "notes": ["The moments are spins alone, and a site's is that within a sphere whose radius is about 0.4 of its atom's shortest bond.", "A label such as Co1 counts that element's sites, in the structure's order.", "r²SCAN's large moments can open a gap in a chalcogenide or pnictide of Fe, Co or Ni that is really a metal, as FeSe is, though a real gap may also be over twice as wide."], "caution": "Some of these results are doubtful; see the notes after them.", "values": {"magnetic_order": "antiferromagnetic", "kind_of_order_is_decided_in_this_method": true, "net_moment_μB_per_formula_unit": 0.0, "site_moments_μB": {"Co1": [2.12, -2.12], "Co2": [0.06, -0.06]}, "list_of_orders": [{"order": "the ground state's order (spins opposed in all of the Co1–Co1 pairs at 3.36 Å, all at 5.83 Å and half at 6.16 Å)", "energy_meV_per_magnetic_atom": -107}, {"order": "spins opposed in all of the Co1–Co1 pairs at 3.36 Å, none at 5.83 Å and half at 6.16 Å", "energy_meV_per_magnetic_atom": -103}, {"order": "spins opposed in none of the Co1–Co1 pairs at 3.36 Å, all at 5.83 Å and all at 6.16 Å", "energy_meV_per_magnetic_atom": -43}, {"order": "spins opposed in none of the Co1–Co1 pairs at 3.36 Å, all at 5.83 Å and none at 6.16 Å", "energy_meV_per_magnetic_atom": -19.8}, {"order": "parallel spins", "energy_meV_per_magnetic_atom": 0}]}, "structure": {"cell": {"a": 11.992, "b": 3.363, "c": 5.825, "beta": 119.85}, "sites": [["Co", "2a", 0, 0, 0], ["Co", "4i", 0.2578, 0, 0.2679], ["S", "4i", 0.1356, 0, 0.4599], ["S", "4i", 0.3608, 0, 0.0252]], "relaxed_in": "r²SCAN", "starting_structure": "a calculated one from the Alexandria database"}, "ground_state": {"method": "r²SCAN", "program": "dft", "energy_above_hull_meV_per_atom": 65}, "notes_on_the_results": {"notes": ["By their coarse meshes of k-points, the list's energies can be several meV off.", "The crystal lies 65 meV per atom above another structure of this formula, a measured one (COD 1011005) in space group Fd-3m.", "Spins are opposed in all of the Co1–Co1 pairs at 3.36 Å. The spins form alternating (1 1 −1) layers, 2.9 Å apart.", "This is the lowest state found from 30 collinear starts. The list's distances and energies, per magnetic atom, are from rougher runs with fewer k-points, on one structure close to the final one. With the two compared states relaxed and with the full k-points, this state lies 97 meV per magnetic atom below parallel spins. In the list, the states at −43 and 0 are metals. The atoms that count as magnetic here are 1/3 of the Co."]}}